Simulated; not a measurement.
{"formula": "La3BiO7", "space_group": "Cmcm", "property": "quasiparticle band gap", "method": {"name": "G₀W₀ from r²SCAN, without phonons or spin–orbit coupling, but for the values that name the coupling", "program": "dft", "known_error": "In our tests on nine simple compounds of Tl, Pb or Bi, G₀W₀ from r²SCAN was 0.3 eV too wide on average with spin–orbit coupling."}, "notes": ["For the gap with spin–orbit coupling, each band edge is moved as the coupling moves it in r²SCAN.", "Excitons absorb light below this gap: by some tens of meV in a covalent semiconductor, by up to several tenths of an eV in an oxide, and by 1 to 4 eV where molecular ions or separate groups, such as NO₂⁻ or VO₄³⁻, hold them.", "The DFT code gives the quasiparticle levels, and our own scripts extrapolate them in plane waves and k-points and interpolate them onto a denser mesh of k-points.", "Coordinates of k are in the reciprocal axes of the conventional cell."], "values": {"band_gap_eV": 3.07, "gap_type": "indirect", "valence_top_at": "zone-boundary point k = (0, 1, 0)", "conduction_bottom_at": "Γ", "least_direct_gap_eV": 3.36, "least_direct_gap_at": "Γ", "numerical_error_eV": 0.06, "quasiparticle_weight_at_valence_top": 0.75, "quasiparticle_weight_at_conduction_bottom": 0.79, "gap_between_the_same_states_in_r²SCAN_eV": 1.83, "gap_between_the_same_states_with_bare_exchange_eV": 9.8, "band_gap_with_spin_orbit_eV": 3.09, "least_direct_gap_with_spin_orbit_eV": 3.37}, "structure": {"cell": {"a": 7.856, "b": 11.203, "c": 7.996}, "sites": [["La", "4a", 0, 0, 0], ["La", "8g", 0.2358, 0.2642, 0.25], ["Bi", "4b", 0, 0.5, 0], ["O", "4c", 0, 0.1349, 0.25], ["O", "4c", 0, 0.4314, 0.25], ["O", "4c", 0, 0.8718, 0.25], ["O", "16h", 0.198, 0.3763, 0.5275]], "relaxed_in": "r²SCAN", "starting_structure": "a calculated one from the Alexandria database"}, "ground_state": {"method": "r²SCAN", "program": "dft", "energy_above_hull_meV_per_atom": 0, "band_gap_eV": 1.83, "band_gap_with_spin_orbit_eV": 1.86, "magnetic_order": "none"}, "notes_on_the_results": {"notes": ["On 27 k-points, with the screening and the empty bands cut off at 100 eV, G₀W₀'s gap is an unconverged 2.99 eV. Extrapolating the mesh, from 8 and 27 points, changes that by 0.00 eV. Extrapolating the basis, by runs with harder PAW files and cutoffs of up to 260 eV on a coarser mesh, and by a remainder that is fitted to higher cutoffs in small cells, changes it by +0.07 eV. An edge lies between the mesh's points, where the correction is interpolated. The numerical error is about ±0.06 eV, mostly from the basis."]}, "run_times": {"this_property": ["G₀W₀@r²SCAN quasiparticle energies with their ground state, 4 runs (22 atoms): from 29 s (2 k-points, 889 bands, 100 eV screening cutoff) to 2.0 min (2 k-points, 1,791 bands, 165 eV screening cutoff) on 4 vCPUs (Intel Xeon), summing to 5.4 min.", "G₀W₀@r²SCAN quasiparticle energies with their ground state, 2 runs (22 atoms): 59 s (3×3×3 k-mesh, 889 bands, 100 eV screening cutoff) and 1.7 min (2 k-points, 3,448 bands, 260 eV screening cutoff) on 16 vCPUs (AMD EPYC).", "r²SCAN single point with band energies (22 atoms, 36 k-points, bands at 7 k-points): 18 s on 4 vCPUs (AMD EPYC 9R45).", "r²SCAN+SOC single point with band energies (22 atoms, 36 k-points, with a search for the band edges over many further k-points): 4 s on one H100 GPU.", "Together these used 65 vCPU-minutes and 4 s of an H100."]}}